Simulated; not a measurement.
{"formula": "N2O5", "space_group": "P6_3/mmc", "property": "relaxed structure and formation energy", "method": {"name": "r²SCAN+rVV10", "program": "dft", "known_error": "On crystals of molecules or chains in our tests, it missed measured formation enthalpies by 0.07 eV per atom and volumes by 3% on average. Its competing phases and elements may have used any of our builds. Put on one zero, their energies agreed within 0.13 meV per atom in nine of ten, but about one magnetic run in fifty ended in another state."}, "notes": ["A learned potential took the relaxation's first steps, and DFT finished it. No distortion of lower symmetry was looked for, except any that an order of spins or orbitals brings, so the crystal may be unstable against one.", "The hull is built from a list of measured and predicted phases of these elements, in the same method. Most of those were relaxed by a learned potential and then loosely by DFT, which in a few left the potential's cell as it was.", "The cohesive energy is relative to free atoms, and not to free molecules.", "A label such as N1 counts that element's sites, in the structure's order.", "The formation energy is relative to N₂ molecules and O₂ molecules.", "Our list of phases has no other structure of this formula, so none was compared."], "caution": "Some of these results are doubtful; see the notes after them.", "values": {"formation_energy_eV_per_atom": -0.177, "energy_above_hull_meV_per_atom": 32, "cohesive_energy_eV_per_atom": 3.58, "band_gap_eV": 1.64, "gap_is_direct": false, "least_direct_gap_eV": 1.78, "density_g_per_cm3": 2.27, "volume_Å3_per_atom": 11.31, "magnetic_order": "none", "dimensions_of_bonding": 0, "is_polar": false, "nearest_neighbours_Å": {"N–O": 1.12}, "neighbours": {"N1": "3 O at 1.25 Å", "N2": "2 O at 1.12 Å (180° apart)", "O1": "1 N at 1.12 Å", "O2": "1 N at 1.25 Å"}, "lowest_mixture_of_other_formulas": [{"formula": "N2O4", "space_group": "Im-3", "share_of_atoms": 0.857, "formation_energy_eV_per_atom": -0.233, "structure_is_from": "the Materials Project"}, {"formula": "O2", "space_group": "C2/m", "share_of_atoms": 0.143, "formation_energy_eV_per_atom": -0.068, "structure_is_from": "the Materials Project"}], "energy_above_that_mixture_meV_per_atom": 32}, "measured": ["Measured at an unlisted temperature: a = 5.410 Å and c = 6.570 Å (Grison et al., Acta Crystallographica 3, 290, 1950; COD 2311076). The relaxed volume is 5.0% smaller. In the measured cell, the relaxed fractional coordinates put every atom within 0.03 Å of its measured place.", "The measured enthalpy of formation is −0.0638 eV per atom, at 298 K, taken here to be of the form with space group P6_3/mmc (quoted by Wikipedia).", "A measured enthalpy of formation is usually for about 298 K, and from the elements in their standard states. It includes zero-point motion and the heat that the compound and its elements take up from 0 K, which a calculated formation energy leaves out.", "Measured: density 2 g/cm³ (hexagonal, 291 K).", "Measured: density 2.05 g/cm³ (hexagonal, 288 K).", "Measured: formation enthalpy -43.1 kJ/mol (solid, 298 K).", "Measured: formation enthalpy -43.1 kJ/mol (at 298 K).", "Measured: volume 11.89 Å³/atom (diffraction)."], "structure": {"cell": {"a": 5.362, "c": 6.357}, "sites": [["N", "2b", 0, 0, 0.25], ["N", "2c", "1/3", "2/3", 0.25], ["O", "4f", "1/3", "2/3", 0.0743], ["O", "6h", 0.8649, 0.7298, 0.25]], "relaxed_in": "r²SCAN+rVV10", "before_relaxation": {"source": "a measured one from the Crystallography Open Database", "space_group": "P6_3/mmc", "cell": {"a": 5.41, "c": 6.57}, "sites": [["N", "2b", 0, 0, 0.25], ["N", "2c", "1/3", "2/3", 0.25], ["O", "4f", "1/3", "2/3", 0.0743], ["O", "6h", 0.8673, 0.7346, 0.25]]}}, "notes_on_the_results": {"notes": ["The strongest bonds, judged by their lengths, form separate NO₃ and NO₂ groups, and the shortest contact between those is N–O at 2.70 Å.", "The relaxed crystal is itself among the listed phases, one from the Materials Project, and the Materials Project or the COD lists a sample in its space group.", "No moments survive from a start with parallel spins.", "The band gap is indirect, from Γ to K. The least direct gap lies at Γ.", "In our tests on crystals of molecules, so narrow a gap in r²SCAN+rVV10 was typically 25 to 40% narrower than HSE06's, which may itself be too narrow."]}, "run_times": {"relaxation_and_ground_state": ["r²SCAN+rVV10 single point (14 atoms, 100 k-points, spin-polarised): 12 s on 4 vCPUs (Intel Xeon Platinum 8124M).", "r²SCAN+rVV10 relaxation, 2 runs (14 atoms): 8 s (100 k-points, 8 steps) and 9 s (294 k-points, 2 steps) on 4 vCPUs.", "r²SCAN+rVV10 single point with band energies, 3 runs (14 atoms, 100 k-points): from 4 s (bands at 12 k-points) to 17 s (bands at 59 k-points) on 4 vCPUs (Intel Xeon), summing to 28 s.", "Together these used 3.8 vCPU-minutes."]}}